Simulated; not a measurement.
{"formula": "RhTaO4", "space_group": "I4_1md", "property": "second-order optical susceptibility", "method": {"name": "r²SCAN perturbation theory to third order, for the electrons at low frequency with the ions held", "program": "The DFT code, with our own scripts for the figures over directions", "known_error": "In our tests on CdTe, ZnGeP₂, GaAs and ZnO, whose gaps in r²SCAN are under 1.5 eV, the largest entries were 1.2, 1.2, 1.35 and 3.2 times those measured with infrared light (ZnO's by Zu et al., arXiv:2304.14532), and a smaller entry was far rougher."}, "notes": ["The response has local fields but no excitons, and keeps r²SCAN's own gap, which is about 1.5 eV on its k-mesh, though a mesh can miss the band edges.", "d is half of χ⁽²⁾, in Voigt's notation with x, y and z along a, b and c. Symmetry, and Kleinman's at low frequency, gives the entries that aren't listed, and all change sign in the inverted crystal.", "A powder's d is Kurtz and Perry's root mean square over orientations, which ignores phase matching. The largest d is a size, without its sign.", "The values leave out spin–orbit coupling.", "The remaining notes are on the crystal's structure and ground state.", "In our tests on compounds of Rh, Ir, Pd, Pt or Au with oxygen or a halogen, the gap in r²SCAN was typically 30 to 50% narrower than HSE06's, which may itself be too wide."], "caution": "The crystal's structure or ground state is in some doubt; see the notes after the results.", "values": {"powder_d_pm_per_V": 43.0, "largest_d_with_pump_and_harmonic_polarised_alike_pm_per_V": 51.5, "light_polarised_for_that_d": "at θ = 48° from z, at any φ", "d_pm_per_V": {"d31": -37.2, "d33": -33.8}, "refractive_indices_for_light_polarised": {"across c": 2.726, "along c": 2.805}, "miller_ratio_pm_per_V": 0.151}, "structure": {"cell": {"a": 6.681, "c": 6.031}, "sites": [["Rh", "4a", 0, 0, 0], ["Ta", "4a", 0, 0, 0.4871], ["O", "8b", 0, 0.1972, 0.7416], ["O", "8b", 0, 0.2016, 0.2599]], "relaxed_in": "r²SCAN", "starting_structure": "a calculated one from the Materials Project"}, "ground_state": {"method": "r²SCAN", "program": "dft", "energy_above_hull_meV_per_atom": 12, "magnetic_order": "none"}, "notes_on_the_results": {"notes": ["Miller's ratio is the powder's d over the cube of the mean linear susceptibility. The run bounds its own numerical error at 0.05 pm/V in an entry of d.", "The remaining notes are on the crystal's structure and ground state.", "The crystal lies 12 meV per atom above another structure of this formula, one from our own calculations in space group P-42_1m."]}, "run_times": {"this_property": ["r²SCAN DFPT Raman tensors and χ⁽²⁾ with their ground state (12 atoms, 4×4×4 k-mesh, further k-points of its own for the field's response): 62 s on 16 vCPUs (Intel Xeon)."]}}